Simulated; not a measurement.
{"title": "Ca dissolved in θ-TaN", "series": ["Ca in conducting nitrides, on a metal's site", "Guests in θ-TaN, on the Ta site"], "method": "Plane-wave PAW DFT in our DFT code, in a neutral periodic cell of the ideal crystal, of fixed size, at 0 K, with no zero-point energy or spin–orbit coupling. The learned potential PET-OMat-S 1.0 proposed starting structures, and gives none of the values. r²SCAN relaxed them with quicker settings: a 2×2×2 k-mesh, a smearing of 0.2 eV, coarser grids, larger cores for a host's late metals, and plane waves that fade out around 390 eV. r²SCAN's energies are single points at those structures, on a 6×6×6 mesh (interpolated from a coarser one) with that cutoff at 510 eV and a search for lower electronic and magnetic states, and are extrapolated from a smearing of 0.1 eV to none. PBEsol, RPBE and optB86b-vdW gave single points on the coarse mesh, with spin only where r²SCAN has moments and with those structures stretched to each one's own lattice, and take r²SCAN's correction for the mesh. Tantalum has 13 valence electrons.", "definitions": "A solution energy is that of putting one guest atom in the crystal, and is positive where that costs energy. The guest comes from face-centred cubic Ca. A removed host atom goes to a reservoir at either of two limits. Each is where the host meets that pure element (body-centred cubic Ta; N₂ gas) or, if that comes first, where the other element's vacancies cost nothing. Each method has its own limits, which are named as in r²SCAN. These are outer bounds, which ignore antisites, the host's other compounds and any that the guest would form. A relaxation volume is by how much the defect would swell the crystal at a fixed shape (which the bulk modulus also assumes), from the cell's pressure. The strain energy is roughly what that swelling would take off the solution energy, and hasn't been taken off. A route's highest saddle includes the making of any vacancy, and so is its activation energy in equilibrium, along its easiest direction. Routes and sites that aren't listed aren't compared, and may be lower.", "known_errors": "These solution energies haven't been checked against measurements. In compounds, activation energies were on average 51% off the measured ones, and 9 of 10 were too high. That misses our mark for the values. In tests, a final mesh 1.6 times as dense moved 9 solution energies by 0.03 eV on average (0.9% of their size, and 0.06 eV at most). Cells of twice the size moved 15 solution energies by 0.05 eV on average (1.4% of their size, and 0.19 eV at most). VASP in our DFT code's place moved 9 solution energies by 0.01 eV on average (0.3% of their size, and 0.03 eV at most).", "doubts": ["Some of these results are doubtful; see the notes after them."], "host": {"name": "θ-TaN", "structure": "WC type", "space_group": "P-6m2 (187)", "r²SCAN lattice constants, Å": [2.936, 2.936, 2.885], "r²SCAN bulk modulus, GPa": 357, "supercell": "128 sites, at least 11.54 Å from their images", "formation energy, eV per atom": {"r²SCAN": -1.33, "PBEsol": -1.33, "RPBE": -0.94, "optB86b-vdW": -1.33}, "r²SCAN mean Bader charges, e": {"Ta": 1.66, "N": -1.66}, "r²SCAN chemical potentials, in eV from the pure elements'": {"Ta-rich": {"Ta": 0.0, "N": -2.65}, "N-rich": {"Ta": -2.65, "N": 0.0}}}, "sites": {"on the Ta site": {"solution energy, eV": {"against pure Ta": {"r²SCAN": 2.87, "PBEsol": 2.78, "RPBE": 2.78, "optB86b-vdW": 2.6}, "Ta-rich": {"r²SCAN": 2.87, "PBEsol": 2.78, "RPBE": 2.78, "optB86b-vdW": 2.6}, "N-rich": {"r²SCAN": 0.22, "PBEsol": 0.11, "RPBE": 0.89, "optB86b-vdW": -0.07}}, "agreement": "r²SCAN, PBEsol, RPBE and optB86b-vdW put its value against pure Ta from 2.60 to 2.87 eV, a spread of 9% of r²SCAN's value.", "in r²SCAN": {"guest's nearest atoms' distances, Å": {"N": [2.32, 2.32, 2.32, 2.32, 2.33, 2.33], "Ta": [2.88, 2.88, 2.96, 2.96, 2.96, 2.96, 2.96, 2.96]}, "guest's Bader charge, e": 1.22, "guest's Bader volume, Å³": 9.6, "guest's moment, μB": 0.05, "relaxation volume, Å³": 4.2, "those distances in the perfect crystal, Å": {"N": [2.23, 2.23, 2.23, 2.23, 2.23, 2.23], "Ta": [2.88, 2.88]}, "guest's distance from the site, Å": 0.0, "largest move of a host atom, Å": 0.1, "strain energy of the fixed cell, eV": 0.01, "atoms around the guest (x y z from it, Å)": "N -1.53 -0.88 -1.51; N -1.53 -0.88 1.51; N 1.53 -0.88 1.51; N 1.53 -0.88 -1.51; N 0.00 1.77 -1.51; N 0.00 1.77 1.51; Ta 0.00 0.00 2.88; Ta 0.00 0.00 -2.88; Ta 2.96 -0.01 0.00; Ta -2.96 -0.02 0.00; Ta 1.49 -2.55 0.00; Ta -1.49 -2.55 0.00; Ta -1.47 2.57 0.00; Ta 1.47 2.57 0.00"}}}, "compared": {"Ta-rich": {"each route's highest saddle over the guest on its lowest site, eV": {"by Ta vacancies": {"r²SCAN": 6.66, "PBEsol": 6.69, "RPBE": 5.81, "optB86b-vdW": 6.61}}}, "N-rich": {"each route's highest saddle over the guest on its lowest site, eV": {"by Ta vacancies": {"r²SCAN": 4.0, "PBEsol": 4.02, "RPBE": 3.92, "optB86b-vdW": 3.94}}}}, "notes_on_the_results": {"doubts": ["The final run for the guest on the Ta site fell 0.12 eV into another electronic or magnetic state, and the atoms weren't relaxed again.", "The route by Ta vacancies has doubts, which its own record lists."]}, "run_times": ["r²SCAN relaxation of the perfect supercell, in our DFT code (128 atoms): 56 s on 16 vCPUs (AMD EPYC).", "r²SCAN single points at the full cutoff, on the fine mesh with a search for lower electronic states, and on the coarse mesh, in our DFT code (128 atoms): 532 s on 16 vCPUs (AMD EPYC).", "single points in PBEsol, RPBE, optB86b-vdW, in our DFT code (128 atoms): 117 s on 8 vCPUs (AMD EPYC).", "relaxations of a reference crystal or molecule in each functional, in our DFT code, 8 runs (1 to 4 atoms): 5 to 23 s each on 8 vCPUs (AMD EPYC).", "a search for single sites' forms with the learned potential PET-OMat-S 1.0, which only proposes structures (128 atoms): 67 s on 4 vCPUs (AMD EPYC).", "r²SCAN relaxations of one site, in our DFT code (128 atoms): 92 s on 8 vCPUs (Intel Xeon 6975P-C).", "r²SCAN single points at the full cutoff, on the fine mesh with a search for lower electronic states, and on the coarse mesh, in our DFT code (128 atoms): 95 s on one H100.", "single points in PBEsol, RPBE, optB86b-vdW, in our DFT code (128 atoms): 34 s on one H100."]}